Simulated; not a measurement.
{"formula": "CuSbBO5", "space_group": "C2/c", "property": "a calculation that gave no result", "of": {"calculation": "magnetocrystalline anisotropy", "settings": {"functional": "r2SCAN", "self-consistent": false}}, "method": {"name": "magnetocrystalline anisotropy, for the crystal as relaxed in r²SCAN+U (U = 3 eV on Cu)", "program": "dft"}, "notes": ["The remaining notes are on the crystal's structure and ground state.", "In our tests on ten oxides and oxychlorides of divalent Cu, the gap in r²SCAN with a U missed measured ones by 0.4 eV on average, and was from 1.0 too narrow to 0.4 too wide.", "r²SCAN+U can choose the wrong magnetic order, or give one to a crystal that really has none."], "structure": {"cell": {"a": 6.728, "b": 7.822, "c": 7.12, "beta": 117.42}, "sites": [["Cu", "4e", 0, 0.3534, 0.25], ["Sb", "4a", 0, 0, 0], ["B", "4e", 0, 0.6778, 0.25], ["O", "4e", 0, 0.1075, 0.25], ["O", "8f", 0.0876, 0.2238, 0.6328], ["O", "8f", 0.1736, 0.4514, 0.8923]], "relaxed_in": "r²SCAN+U (U = 3 eV on Cu)", "starting_structure": "a calculated one from the Alexandria database"}, "ground_state": {"method": "r²SCAN+U", "program": "dft", "energy_above_hull_meV_per_atom": 95, "magnetic_order": "antiferromagnetic"}, "notes_on_the_results": {"notes": ["The anisotropy is not settled, since second variation couldn't be solved, and self-consistent runs alone aren't made for an order of so low a symmetry. The finest k-mesh has 63 points, with a smearing of 0.05 eV."]}, "run_times": {"this_calculation": ["r²SCAN single point with force-theorem magnetic anisotropy, stopped by an error (16 atoms, 63 k-points, spin-polarised): 29 s on 16 vCPUs (AMD EPYC).", "r²SCAN single point (16 atoms, 63 k-points, spin-polarised): 39 s on 4 vCPUs (AMD EPYC).", "pymatgen, Ewald sums of magnetic dipoles: 1 s on 4 vCPUs (Intel Xeon).", "Together these used 10 vCPU-minutes."]}}